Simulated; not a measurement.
{"formula": "BaPdCuSi2", "space_group": "I-4m2", "property": "optical response and colour of a metal", "method": {"name": "r²SCAN", "program": "dft", "known_error": "In our tests on 21 metals, its reflectance near 633 nm missed the measured one by 4 percentage points in the median, but by 19 to 28 in copper, TiN and AuAl₂, and in an earlier test by 38 in VN."}, "notes": ["The spectrum is that of independent particles, without local fields or spin–orbit coupling. The free electrons' damping isn't calculated, but taken as 0.1 eV. The transitions between bands are smeared by 0.1 eV, and their lifetimes, which would smooth peaks and dips, are left out.", "A reflectance is a flat surface's at normal incidence, and the colour is that of its mirror reflection in daylight. They and ε are means over polarisations. The film is free-standing and has that mean ε, and the sunlight is AM1.5G. The sphere is far smaller than the wavelength, and a value for a range is a mean over photon energy. The dip is the lowest clear local minimum from 390 to 750 nm, and its place is only rough.", "r²SCAN puts the filled d bands of Cu too high, so any transitions from them begin too low, in a true metal by some tenths of an eV.", "The lowest plasmon is taken as the first energy at which ε₁ rises through zero with an ε₂ under 2, or under 5 if that zero is sharp. The strongest peak of energy loss can lie far higher. Over 8 eV ε₁ often grazes zero, so the plasmon can be many eV wide, and another zero could have counted. Its energy hasn't been tested against measurement."], "caution": "The crystal's structure or ground state is in some doubt; see the notes after the results.", "structure": {"cell": {"a": 4.397, "c": 10.089}, "sites": [["Ba", "2a", 0, 0, 0], ["Pd", "2c", 0, 0.5, 0.25], ["Cu", "2d", 0, 0.5, 0.75], ["Si", "4e", 0, 0, 0.368]], "relaxed_in": "r²SCAN", "starting_structure": "a calculated one from the Alexandria database"}, "values": {"unscreened_plasma_energy_of_free_electrons_eV": 4.9, "least_unscreened_plasma_energy_over_polarisations_eV": 4.59, "polarisation_of_plasmon_and_onset": "along c", "lowest_plasmon_eV": 12.77, "interband_onset_eV": null, "reflectance_percent": {"450 nm": 36, "550 nm": 37, "633 nm": 55, "650 nm": 55}, "permittivity_at_633_nm": {"ε1": -3.8, "ε2": 9.8}, "dip_in_reflectance": {"wavelength_nm": 520, "reflectance_percent": 31}, "interband_ε2": {"0.5 eV": 42, "0.75 eV": 21, "1 eV": 16, "1.25 eV": 14, "1.5 eV": 14, "2 eV": 9.0, "3 eV": 9.2, "5 eV": 6.8}, "plasmonic_quality_−ε1/ε2_at_633_nm": 0.39, "colour_CIELAB": {"L*": 70, "a*": 15, "b*": 6, "C*": 16}, "sunlight_absorbed_by_an_opaque_piece_percent": 44, "daylight_through_a_10_nm_film_percent": 49, "width_of_hyperbolic_range_eV": 0.0, "absorption_of_a_small_sphere_in_water_um2_per_um3": {"400 to 700 nm": 24, "700 to 1350 nm": 7.8}, "mean_interband_ε2_from_800_to_2500_nm": 19}, "ground_state": {"method": "r²SCAN", "program": "dft", "energy_above_hull_meV_per_atom": 119, "magnetic_order": "none"}, "notes_on_the_results": {"notes": ["The free electrons' plasma energy is 4.90 eV (4.6 across c and 5.5 along c). The plasmon is given for light polarised along c, where the crystal conducts best. That polarisation's ε₁ first rises through zero at 2.30 eV, but with an ε₂ of 4.5 that is too damped to count as a plasmon. With such a loss a zero counts only if its width is under a fifth of its energy, and this one's width is 0.60 eV. The lowest zero that is sharp, or has little loss, is the plasmon at 12.77 eV.", "Up to 8 eV, the mean ε₂ of the transitions between bands has a local peak of 9.4 at 2.9 eV. For light polarised along c, the ε₂ of the transitions between bands is already over 1 at 0.3 eV, the lowest energy that is looked at, so no onset is given. A clear window, in which it stays under 1 just above the plasmon, is looked for only where the plasmon lies under 5 eV.", "At 633 nm, by axis, ε is −2.4 + 12i across c and −6.6 + 5.6i along c. Depending on the polarisation, it reflects 50% across c and 65% along c, a contrast of 15 points.", "Between 0.5 and 5 eV, a small sphere of it in water absorbs with its most prominent peak at 2.15 eV, where its cross-section for each volume is 34 μm² per μm³ and ε is −2.8 + 4.0i for the polarisation that absorbs most. By 5 eV that cross-section has risen further, to 65. The sphere's plasmon needs ε₁ near −3.5 and a small ε₂.", "From 4.28 eV to 5.00 eV, ε₁ is negative for one polarisation and positive for another, and that is the widest of several such stretches. But to count as hyperbolic it has to be larger in size than ε₂ in both, and no such range is 0.05 eV wide. Within that stretch it comes nearest at 4.60 eV, where ε is −1.3 + 7.9i across c and 2.5 + 8.3i along c.", "The remaining notes are on the crystal's structure and ground state.", "Started from a learned potential's guess instead, DFT relaxes the crystal into another form, with space group I-4m2 and 20.77 Å³ per atom, which is 9 meV per atom lower, and which the energy above the hull doesn't count."]}, "run_times": {"this_property": ["r²SCAN single point with independent-particle optics (5 atoms, 600 k-points, 68 bands, k·p interpolation between the k-points): 81 s on 4 vCPUs (Intel Xeon)."]}}